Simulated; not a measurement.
{"formula": "Y2Co", "space_group": "C2/m", "property": "orbital make-up of the electronic states", "method": {"name": "r²SCAN, with Löwdin's projections of the states", "program": "our DFT code", "known_error": "In our tests on 61 crystals, our DFT code and VASP agreed within 0.05 eV on a centre and 1 point on a share nine times in ten, but another choice of orbitals often changes a share by 10 to 60% of itself, and typically moves a centre by 0.1 eV, or by 0.3 for an early metal's d and 0.7 for a metal's p."}, "notes": ["Our DFT code projects the states on free atoms' orbitals, made orthogonal by Löwdin's method, and our own script averages over energy, so counts and shares are approximate.", "A shell's centre is the mean energy of the middle 80% of its filled states, over all its element's atoms, and its marks are the means around their 10% and 90% points. Its count includes its share of the bonds, so a formally empty shell has one too.", "Energies are from the Fermi level, and states are counted down to −12 eV, or −17 for Y 4d. A shell may have gaps between its marks, so its centre is a mean and needn't be a level. Weight in a distant band can pull a mark far out, and the centre too.", "Densities of states are of both spins, and are converged to about 5%, except beside narrow peaks and in dips. Those at the Fermi level are averaged over about 0.1 eV, so beside a steep edge they take in its tail.", "The rest of the states lies in shells that aren't named, such as most elements' outer s, or in no orbital, as between the atoms. Most metals' empty p shells aren't projected on, so their neighbours' counts and shares take in part of that weight.", "The d shell of Y is wide enough to take in part of the neighbours' states, so its weight in the filled states and at the Fermi level can be too high.", "The remaining notes are on the crystal's structure and ground state.", "r²SCAN puts the magnetic metals Cr, Fe and Co too low in energy beside many of their compounds, so one that has been made can seem unstable, most of all where that element is among its competing phases.", "r²SCAN can give a metal moments that are too large, or that the real one lacks, and can choose the wrong order."], "caution": "The crystal's structure or ground state is in some doubt; see the notes after the results.", "structure": {"cell": {"a": 13.696, "b": 3.534, "c": 6.722, "beta": 110.27}, "sites": [["Y", "4i", 0.0228, 0, 0.256], ["Y", "4i", 0.2783, 0, 0.2452], ["Co", "4i", 0.3879, 0, 0.9566]], "relaxed_in": "r²SCAN", "starting_structure": "a calculated one from the Alexandria database"}, "values": {"filled_shells": {"Y 4d": {"electrons_per_atom": 2.1, "centre_eV": -1.42, "lower_mark_eV": -2.9, "upper_mark_eV": -0.3}, "Co 3d": {"electrons_per_atom": 7.9, "centre_eV": -1.77, "lower_mark_eV": -2.7, "upper_mark_eV": -0.8}}, "states_at_the_fermi_level_per_eV_per_atom": 0.72, "mean_states_per_eV_per_atom_in_ranges_from_the_fermi_level": {"−1.5 to 0 eV": 1.3, "−0.3 to 0 eV": 0.82, "0 to 0.3 eV": 0.67, "0 to 1.5 eV": 0.95}, "shares_at_the_fermi_level_percent": {"Y 4d": 68, "Co 3d": 14, "the rest": 18}, "states_at_the_fermi_level_per_eV_per_atom_of_its_element": {"Y 4d": 0.73, "Co 3d": 0.3}}, "ground_state": {"method": "r²SCAN", "program": "our DFT code", "energy_above_hull_meV_per_atom": 72, "magnetic_order": "antiferromagnetic", "kind_of_order_is_decided_in_this_method": false}, "notes_on_the_results": {"notes": ["Within 1.5 eV of the Fermi level the density of states, per eV and atom and averaged over about 0.1 eV, is highest (2.03) at −1.40 eV. It stays above half of that from −2.78 to −0.53 eV, which reaches beyond those 1.5 eV. Within 1.5 eV of the Fermi level it is lowest (0.65) at +0.10 eV.", "The remaining notes are on the crystal's structure and ground state.", "Another structure of this formula, one from Alexandria in space group C2/m too but with its atoms arranged differently, lies 47 meV per atom below the crystal.", "The magnetic order is undecided, since the lowest states are too close to rank with confidence.", "Against the structure on which the magnetic orders were first compared, the lowest one's relaxation strains the crystal by up to 1.7%."]}, "run_times": {"this_property": ["Our DFT code, r²SCAN single point with density of states (12 atoms, 180 k-points, 950-point k-mesh for the density of states, spin-polarised): 3.3 min on 16 vCPUs (Intel Xeon)."]}}